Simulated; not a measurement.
{"formula": "Ba2CuAl", "space_group": "R3m", "property": "relaxed structure and formation energy", "method": {"name": "r²SCAN+rVV10", "program": "dft", "known_error": "On layered crystals in our tests, it missed measured formation enthalpies by 0.08 eV per atom and volumes by 1.9% on average. Its competing phases and elements may have used any of our builds. Put on one zero, their energies agreed within 0.13 meV per atom in nine of ten, but about one magnetic run in fifty ended in another state."}, "notes": ["A learned potential took the relaxation's first steps, and DFT finished it. No distortion of lower symmetry was looked for, except any that an order of spins or orbitals brings, so the crystal may be unstable against one.", "The hull is built from a list of measured and predicted phases of these elements, in the same method. Most of those were relaxed by a learned potential and then loosely by DFT, which in a few left the potential's cell as it was.", "In our tests the cohesive energies of 22 transition metals missed by 0.4 eV per atom on average, and a compound carries its elements' errors in proportion.", "The states at the Fermi level are averaged over about 0.1 eV.", "A label such as Ba1 counts that element's sites, in the structure's order.", "The formation energy is relative to bcc Ba, fcc Cu and fcc Al.", "Our list of phases has no other structure of this formula, so none was compared."], "caution": "Some of these results are doubtful; see the notes after them.", "structure": {"cell": {"a": 4.501, "c": 26.277}, "sites": [["Ba", "3a", 0, 0, 0], ["Ba", "3a", 0, 0, 0.1683], ["Cu", "3a", 0, 0, 0.4175], ["Al", "3a", 0, 0, 0.751]], "relaxed_in": "r²SCAN+rVV10", "before_relaxation": {"source": "a calculated one from the Alexandria database", "space_group": "R3m", "cell": {"a": 4.594, "c": 26.093}, "sites": [["Ba", "3a", 0, 0, 0], ["Ba", "3a", 0, 0, 0.1658], ["Cu", "3a", 0, 0, 0.4164], ["Al", "3a", 0, 0, 0.7496]]}}, "values": {"formation_energy_eV_per_atom": -0.1, "energy_above_hull_meV_per_atom": 77, "cohesive_energy_eV_per_atom": 3.18, "band_gap_eV": 0.0, "states_at_fermi_level_per_eV_per_atom": 0.66, "unenhanced_sommerfeld_coefficient_mJ_per_K2_per_mol_of_atoms": 1.56, "density_g_per_cm3": 3.95, "volume_Å3_per_atom": 38.42, "magnetic_order": "ferromagnetic", "kind_of_order_is_decided_in_this_method": false, "net_moment_μB_per_formula_unit": 0.56, "dimensions_of_bonding": 2, "is_polar": true, "nearest_neighbours_Å": {"Cu–Al": 2.6, "Ba–Al": 3.41, "Ba–Cu": 3.41}, "neighbours": {"Ba1": "3 Cu at 3.41 Å and 3 Al at 3.42 Å", "Ba2": "3 Al at 3.41 Å and 3 Cu at 3.41 Å", "Cu": "3 Al at 2.60 Å and 6 Ba at 3.41 Å", "Al": "3 Cu at 2.60 Å and 6 Ba (3 at 3.41 and 3 at 3.42 Å)"}, "lowest_mixture_of_other_formulas": [{"formula": "BaCu2Al3", "space_group": "Cmcm", "share_of_atoms": 0.375, "formation_energy_eV_per_atom": -0.336, "structure_is_from": "OQMD"}, {"formula": "Ba", "share_of_atoms": 0.375}, {"formula": "BaCu2Al", "space_group": "R-3m", "share_of_atoms": 0.25, "formation_energy_eV_per_atom": -0.208, "structure_is_by_analogy": true}], "energy_above_that_mixture_meV_per_atom": 77}, "notes_on_the_results": {"notes": ["The strongest bonds, judged by their lengths, form layers, and the shortest contact between those is Ba–Ba at 5.05 Å.", "The relaxed crystal is itself among the listed phases, one from Alexandria.", "The magnetic order is undecided, since no order with opposed spins was tried. DFT often gives a metal weak moments that the real one lacks, so this one's may not be real."]}, "run_times": {"relaxation_and_ground_state": ["The learned potential PET-MAD, first guess at the structure, which DFT may not use (4 atoms): 11 s on 4 vCPUs (AMD EPYC).", "r²SCAN+rVV10 single point, 4 runs (4 atoms): from 7 s (256 k-points, light settings) to 13 s (64 k-points, spin-polarised) on 4 vCPUs (AMD EPYC), summing to 43 s.", "r²SCAN+rVV10 relaxation, 3 runs (4 atoms, 5 steps): from 15 s (256 k-points, spin-polarised) to 44 s (1,350 k-points, spin-polarised) on 16 vCPUs (AMD EPYC), summing to 76 s.", "r²SCAN+rVV10 single point with band energies (4 atoms, 1,350 k-points, bands at 156 k-points, spin-polarised): 28 s on 16 vCPUs (AMD EPYC).", "Together these used 31 vCPU-minutes."]}}